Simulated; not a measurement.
{"formula": "Sn2TeSe", "space_group": "Pmc2_1", "property": "refractive index and optical absorption", "method": {"name": "r²SCAN+rVV10 by independent particles, moved to HSE06's gap, without excitons, local fields, phonons or spin–orbit coupling", "program": "dft", "known_error": "In our tests on 54 crystals with direct gaps over 1.2 eV, it missed the refractive index measured below the gap by 3% on average, while Abbe numbers were about a quarter too high, and absorption near the edge was often only half the measured."}, "notes": ["Local fields would lower the index and the absorption most for light polarised perpendicular to its layers. In our tests on four layered semiconductors, that index less the one within the layers was 0.2 to 0.6 too high, so a large birefringence may be half the real one, and a small one many times too small or of the wrong sign. If p, d or f levels of Te form a band edge, spin–orbit coupling mixes them, which can shrink the spread between polarisations.", "Coordinates of k are in the reciprocal axes of the conventional cell.", "The remaining notes are on the crystal's structure and ground state.", "Without spin–orbit coupling, a narrow gap in r²SCAN+rVV10 of a compound of Sb, Te, Hg or Tl can be too wide as well as too narrow."], "caution": "Some of these results are doubtful; see the notes after them.", "values": {"refractive_index_at_long_wavelengths": 4.21, "electronic_permittivity": 17.7, "refractive_index_at_589_nm": 5.78, "refractive_index_at_589_nm_by_polarisation": {"along a": 6.03, "along b": 6.25, "along c": 5.04}, "birefringence_at_long_wavelengths": 0.243, "birefringence_at_589_nm": 1.212, "abbe_number": null, "onset_of_direct_absorption_at_1_per_μm_eV": 1.17, "onset_above_band_gap_eV": 0.34, "onset_of_direct_absorption_at_10_per_μm_eV": 1.52, "direct_absorption_at_589_nm_per_μm": 47, "efficiency_of_an_ideal_solar_cell_0.5_μm_thick_by_direct_absorption_percent": 20.1}, "structure": {"cell": {"a": 4.263, "b": 4.725, "c": 11.865}, "sites": [["Sn", "2a", 0, 0.1106, 0], ["Sn", "2b", 0.5, 0.3228, 0.2365], ["Te", "2a", 0, 0.2458, 0.7535], ["Se", "2b", 0.5, 0.2617, 0.4652]], "relaxed_in": "r²SCAN+rVV10", "starting_structure": "a calculated one from the Open Quantum Materials Database"}, "ground_state": {"method": "r²SCAN+rVV10", "program": "dft", "energy_above_hull_meV_per_atom": 21, "magnetic_order": "none"}, "notes_on_the_results": {"notes": ["Every transition is moved up by 0.18 eV, which makes the least direct gap 1.10 eV, as in HSE06. The band gap in HSE06 is 0.83 eV, and without phonons nothing is absorbed between the two.", "The transition across r²SCAN+rVV10's least direct gap, at a point near k = (0, 0.44, 0), is allowed: its Kane energy 2|p|²/m is 1.18 eV, as a mean over polarisations (0.00 along a, 3.4 along b and 0.17 along c).", "Some polarisation reaches 1 per μm at 1.12 eV, and at 1.36 eV all of them do, a spread of 0.24 eV. By axis, it is first reached at 1.17 eV along a, 1.12 eV along b and 1.36 eV along c.", "Up to 8 eV, the mean ε₂, smoothed by 0.1 eV, has a peak of 30 at 2.2 eV.", "Light of 589 nm lies above the direct gap, so the index there is the real part of a complex one, which we haven't tested and which can change fast with the wavelength. The mean index doesn't rise from 656 nm to 486, where it is 5.30 and 4.14, so it has no Abbe number.", "Sunlight (AM1.5G) offers 52.9 mA/cm² above the band gap of 0.83 eV, of which a film 500 nm thick on a mirror, with no reflection at its front, absorbs 40.7 by direct transitions. With only the radiative loss of a perfect absorber with that gap, a film's efficiency would be 20.1%.", "Spin–orbit coupling, which is left out, narrows the least direct gap by 0.13 eV, and may move the onsets by as much.", "The onsets share the error of HSE06's gap. In our tests on 27 semiconductors to which it gave under 1 eV, HSE06 missed the measured gap by 0.2 eV on average."]}, "run_times": {"this_property": ["HSE06 single point with band energies (8 atoms, 72 k-points, bands at 10 k-points): 33 s on 16 vCPUs (AMD EPYC).", "r²SCAN+rVV10 single point with independent-particle optics (8 atoms, 128 k-points, 103 bands, k·p interpolation between the k-points): 75 s on 4 vCPUs (AMD EPYC).", "r²SCAN+rVV10 single point with independent-particle optics (8 atoms, 128 k-points, 1 k-point for the optics, 14 empty bands): 42 s on 4 vCPUs (AMD EPYC).", "Together these used 17 vCPU-minutes."]}}